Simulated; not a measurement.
{"material": "Os(0001) on HfO₂(−111) (baddeleyite structure)", "family": "metal films on oxides and halides", "design": {"metal": "Os(0001)", "substrate": "HfO2(-111)"}, "interface": "Os(0001) on HfO₂(−111) (baddeleyite structure)", "metal_structure": "hcp", "model": "A clean film on a clean face, at 0 K. It is strained to a common cell with at least six of its atoms to a layer, and never to a smaller one or a multiple of that, even where the two lattices match, so it usually meets the face at many different sites. The work of adhesion is the work to part them, or twice the metal's surface energy if that is less. The contact angle follows from it by the Young–Dupré equation.", "method": "r²SCAN+rVV10 with PAW at 450 eV, in the DFT code. The learned potential PET-MAD searched for the face's reconstruction and the film's placing, and DFT relaxed the lowest that it found, with the ceramic's lower half held and the film's outer layers rigid. There is no dipole correction. Each material's crystal and surface energy, and an insulator's band edges, were calculated once beforehand, and aren't among this design's timed runs.", "check_against_measurements": {"summary": "The work of adhesion was compared with published wetting, mostly read at second hand (Harding 1970, Ogino 1973, Li 1992, Gladkikh 2015, and others). Nearly all is of liquid drops, whose works were divided by 0.78, the median ratio of the liquids' measured tensions to the calculated surface energies. On 46 pairs, changes were 0.73 J/m² off, against 0.84 for predicting none, but changes of substrate alone were no better than predicting none, and Fe, Co and Ni on silica came out about 1 J/m² too low. So the least change is supported only for a change of metal. A single contact angle, fitted to all pairs, does better, at 0.60. Pairs that reacted in the laboratory were left out, though some are allowed here, such as Ti on MgO. The angle was not scored, and the height and the barrier are unchecked. Three pairs that were found later, on Y₂O₃ and BaTiO₃, were missed by 0.4 to 0.6 J/m², and leave those figures nearly as they are. Only 16 of the listed crystals were compared, so the rest are unchecked, as are films of Sb, Bi and compounds.", "properties": {"work of adhesion": {"bar": "missed, with an error in a change of 0.73 J/m² where at most 0.45 was allowed, and 73% of signs right where 80% were needed", "least_change_taken_as_resolved": "0.8 J/m²"}}, "failed": {"a work of adhesion's change between two substrates": "an error in a change of 0.68 J/m², against a bar of 0.45 and 0.60 for predicting no change"}}, "known_limit": "The work to part is the strained film's, while the metal's surface energy is the unstrained one. The contact angle, the cap on the work of adhesion and any interface energy therefore mix the two, and may be biased where the strain changes the film's area by over 5%, as it does in this cell. The size of that bias wasn't calculated.", "work_of_adhesion_J_per_m2": 1.7, "work_to_part_J_per_m2": 1.7, "work_to_part_before_sides_relax_J_per_m2": 2.51, "work_to_part_by_PET_MAD_J_per_m2": 1.15, "given_back_as_sides_relax_J_per_m2": {"film": 0.18, "ceramic": 0.62}, "contact_angle_degrees": 122, "metal_surface_energy_J_per_m2": 3.64, "ceramic_surface_energy_mean_of_both_faces_J_per_m2": 1.49, "first_layer_above_highest_ceramic_atom_angstrom": 1.59, "first_layer_to_nearest_ceramic_atom": {"Os–O": {"least_angstrom": 1.96, "mean_angstrom": 2.45, "film_atoms": 19, "film_atoms_near_the_least": 12, "near_means_within_angstrom": 0.35}, "Os–Hf": {"least_angstrom": 2.73, "mean_angstrom": 3.2, "film_atoms": 19, "film_atoms_near_the_least": 6, "near_means_within_angstrom": 0.35}}, "in_the_top_angstrom_of_a_cell_of_the_bare_face": "4 O and 1 Hf", "area_angstrom2": 131.0, "film_principal_strains": [0.052, 0.0148], "angle_as_laid_between_film_shortest_in_plane_bond_and_face_shortest_repeat_degrees": 21.1, "k_mesh": [4, 2, 1], "electron_barrier_with_HSE06_edges_eV": 2.18, "ceramic_HSE06_gap_on_its_mesh_eV": 5.71, "barrier_range_over_the_middle_atoms_eV": 0.92, "barrier_definition": "The bulk's HSE06 conduction edge, lined up on the electrostatic potential at the slab's middle atoms, less the slab's r²SCAN+rVV10 Fermi level. The range is the span of those atoms' line-ups. That span is between single sites of a thin, relaxed slab, and isn't the mean's error. In 173 test designs the innermost atoms alone moved the mean by at most about 0.25 eV.", "bulk_HSE06_and_r2SCAN_edges_seconds_on_16_CPUs": 60, "crystals": ["HfO₂ is indexed in P21/c, with a = 5.092 Å, b = 5.184 Å, c = 5.259 Å, β = 99.3°, as DFT relaxed it."], "structure_relaxed_by_PET_MAD": {"cell_angstrom": [[-3.48, 6.513, 0.0], [-16.626, -6.513, 0.0], [0.0, 0.0, 27.854]], "elements": ["O", "O", "O", "O", "O", "O", "O", "O", "O", "Hf", "Hf", "Hf", "O", "O", "O", "Hf", "Hf", "Hf", "Hf", "Hf", "Hf", "O", "O", "O", "Hf", "Hf", "Hf", "O", "O", "O", "O", "O", "O", "O", "O", "O", "O", "O", "O", "O", "O", "O", "O", "O", "O", "Hf", "Hf", "Hf", "O", "O", "O", "Hf", "Hf", "Hf", "Hf", "Hf", "Hf", "O", "O", "O", "Hf", "Hf", "Hf", "O", "O", "O", "O", "O", "O", "O", "O", "O", "O", "O", "O", "O", "O", "O", "O", "O", "O", "Hf", "Hf", "Hf", "O", "O", "O", "Hf", "Hf", "Hf", "Hf", "Hf", "Hf", "O", "O", "O", "Hf", "Hf", "Hf", "O", "O", "O", "O", "O", "O", "O", "O", "O", "Os", "Os", "Os", "Os", "Os", "Os", "Os", "Os", "Os", "Os", "Os", "Os", "Os", "Os", "Os", "Os", "Os", "Os", "Os", "Os", "Os", "Os", "Os", "Os", "Os", "Os", "Os", "Os", "Os", "Os", "Os", "Os", "Os", "Os", "Os", "Os", "Os", "Os", "Os", "Os", "Os", "Os", "Os", "Os", "Os", "Os", "Os", "Os", "Os", "Os", "Os", "Os", "Os", "Os", "Os", "Os", "Os", "Os", "Os", "Os", "Os", "Os", "Os", "Os", "Os", "Os", "Os", "Os", "Os", "Os", "Os", "Os", "Os", "Os", "Os", "Os"], "positions_angstrom": [[-11.702, 1.59, 5.5], [-4.999, 1.59, 5.5], [-14.924, -4.924, 5.5], [-8.753, 2.442, 5.941], [-2.051, 2.442, 5.941], [-11.975, -4.071, 5.941], [-6.738, -0.733, 6.031], [-3.516, 5.781, 6.031], [-13.44, -0.733, 6.031], [-6.756, 1.502, 6.378], [-16.68, -5.011, 6.378], [-13.458, 1.502, 6.378], [-6.609, 3.618, 6.38], [-16.533, -2.896, 6.38], [-9.831, -2.896, 6.38], [-8.599, 4.388, 6.647], [-18.523, -2.125, 6.647], [-11.821, -2.125, 6.647], [-5.298, 5.097, 6.925], [-15.222, -1.416, 6.925], [-8.52, -1.416, 6.925], [-3.756, -0.54, 6.684], [-17.16, -0.54, 6.684], [-10.458, -0.54, 6.684], [-10.348, 1.513, 6.936], [-3.646, 1.513, 6.936], [-13.57, -5.0, 6.936], [-10.55, 3.661, 7.434], [-3.848, 3.661, 7.434], [-13.772, -2.853, 7.434], [-8.352, 0.548, 7.64], [-1.65, 0.548, 7.64], [-15.055, 0.548, 7.64], [-12.287, 1.445, 7.983], [-5.585, 1.445, 7.983], [-15.509, -5.068, 7.983], [-8.364, 4.091, 8.615], [-18.288, -2.422, 8.615], [-11.586, -2.422, 8.615], [-5.583, 4.788, 8.985], [-15.507, -1.725, 8.985], [-8.805, -1.725, 8.985], [-10.072, 1.727, 9.221], [-3.37, 1.727, 9.221], [-13.294, -4.787, 9.221], [-6.836, -2.6, 9.527], [-3.614, 3.913, 9.527], [-13.538, -2.6, 9.527], [-6.632, -0.571, 9.63], [-3.41, 5.942, 9.63], [-13.334, -0.571, 9.63], [-8.576, 0.314, 9.787], [-1.874, 0.314, 9.787], [-15.278, 0.314, 9.787], [-12.046, 0.984, 9.957], [-5.344, 0.984, 9.957], [-15.268, -5.53, 9.957], [-7.292, 1.879, 10.162], [-17.23, -4.642, 10.144], [-13.978, 1.869, 10.13], [-7.119, 3.898, 10.246], [-17.014, -2.628, 10.241], [-10.308, -2.631, 10.209], [-3.82, -0.437, 10.549], [-17.257, -0.439, 10.542], [-10.534, -0.435, 10.519], [-11.807, 3.0, 10.798], [-5.119, 3.027, 10.812], [-15.046, -3.508, 10.782], [-9.043, 3.839, 11.19], [-2.34, 3.816, 11.166], [-12.21, -2.735, 11.118], [-1.638, -0.21, 11.822], [-15.07, -0.102, 11.788], [-8.317, -0.241, 11.741], [-12.267, 0.676, 12.153], [-5.552, 0.7, 12.118], [-15.532, -5.741, 12.171], [-6.854, 4.108, 12.414], [-16.762, -2.404, 12.384], [-10.036, -2.407, 12.341], [-3.613, -0.209, 12.658], [-17.026, -0.162, 12.635], [-10.304, -0.195, 12.614], [-10.121, 1.864, 12.759], [-3.42, 1.82, 12.799], [-13.348, -4.664, 12.822], [-12.091, 2.689, 12.924], [-5.356, 2.687, 12.921], [-15.275, -3.77, 12.999], [-8.77, 3.337, 13.23], [-2.093, 3.377, 13.156], [-11.974, -3.142, 13.109], [-7.422, -2.344, 13.618], [-4.083, 4.145, 13.626], [-13.93, -2.257, 13.164], [-3.832, 6.335, 13.406], [-13.752, -0.233, 13.371], [-7.067, -0.215, 13.349], [-7.145, 1.916, 13.712], [-17.336, -4.559, 13.74], [-13.97, 1.947, 13.688], [-5.21, -1.141, 13.8], [-18.538, -1.119, 13.784], [-11.681, -1.183, 13.833], [-2.346, -0.318, 14.293], [-15.713, -0.308, 14.171], [-8.948, -0.094, 14.086], [-15.786, -2.319, 16.019], [-18.471, -1.247, 15.928], [-13.501, -0.576, 16.128], [-16.16, 0.395, 16.012], [-18.814, 1.498, 15.98], [-8.719, 0.077, 16.015], [-11.272, 1.15, 16.012], [-13.937, 2.129, 15.884], [-13.258, -3.343, 15.995], [-6.474, 1.82, 15.842], [-9.044, 2.819, 16.066], [-11.547, 3.857, 15.886], [-11.028, -1.585, 15.928], [-1.293, 2.436, 15.911], [-4.108, 3.559, 15.87], [-6.725, 4.516, 16.052], [-5.773, -0.981, 15.949], [-4.65, 6.244, 16.051], [-3.615, 0.786, 16.003], [-14.195, -2.107, 18.109], [-16.872, -1.048, 18.051], [-11.862, -0.366, 18.093], [-14.587, 0.715, 18.06], [-17.241, 1.685, 18.069], [-6.955, 0.318, 17.997], [-9.665, 1.329, 18.102], [-12.321, 2.402, 18.006], [-11.497, -3.109, 18.005], [-4.749, 2.038, 17.971], [-7.357, 3.037, 18.057], [-10.064, 4.116, 18.052], [-9.263, -1.438, 18.007], [-16.415, -3.795, 18.048], [-2.451, 3.738, 17.979], [-5.099, 4.725, 18.079], [-7.783, 5.819, 18.077], [-19.502, -0.037, 18.046], [-2.052, 1.05, 18.079], [-15.801, -2.308, 20.198], [-18.467, -1.279, 20.198], [-13.542, -0.594, 20.198], [-16.208, 0.435, 20.198], [-18.874, 1.463, 20.198], [-8.618, 0.092, 20.198], [-11.283, 1.12, 20.198], [-13.949, 2.149, 20.198], [-13.135, -3.336, 20.198], [-6.359, 1.806, 20.198], [-9.024, 2.834, 20.198], [-11.69, 3.863, 20.198], [-10.876, -1.622, 20.198], [-1.434, 2.492, 20.198], [-4.1, 3.52, 20.198], [-6.766, 4.548, 20.198], [-5.952, -0.936, 20.198], [-4.507, 6.262, 20.198], [-3.693, 0.778, 20.198], [-14.16, -2.079, 22.354], [-16.825, -1.051, 22.354], [-11.901, -0.365, 22.354], [-14.566, 0.663, 22.354], [-17.232, 1.692, 22.354], [-6.976, 0.321, 22.354], [-9.642, 1.349, 22.354], [-12.308, 2.377, 22.354], [-11.494, -3.107, 22.354], [-4.717, 2.035, 22.354], [-7.383, 3.063, 22.354], [-10.049, 4.091, 22.354], [-9.235, -1.393, 22.354], [-16.418, -3.793, 22.354], [-2.458, 3.749, 22.354], [-5.124, 4.777, 22.354], [-7.79, 5.806, 22.354], [-19.491, -0.022, 22.354], [-2.051, 1.006, 22.354]]}, "structure_relaxed_by_DFT": {"cell_angstrom": [[-3.48, 6.513, 0.0], [-16.626, -6.513, 0.0], [0.0, 0.0, 27.854]], "elements": ["O", "O", "O", "O", "O", "O", "O", "O", "O", "Hf", "Hf", "Hf", "O", "O", "O", "Hf", "Hf", "Hf", "Hf", "Hf", "Hf", "O", "O", "O", "Hf", "Hf", "Hf", "O", "O", "O", "O", "O", "O", "O", "O", "O", "O", "O", "O", "O", "O", "O", "O", "O", "O", "Hf", "Hf", "Hf", "O", "O", "O", "Hf", "Hf", "Hf", "Hf", "Hf", "Hf", "O", "O", "O", "Hf", "Hf", "Hf", "O", "O", "O", "O", "O", "O", "O", "O", "O", "O", "O", "O", "O", "O", "O", "O", "O", "O", "Hf", "Hf", "Hf", "O", "O", "O", "Hf", "Hf", "Hf", "Hf", "Hf", "Hf", "O", "O", "O", "Hf", "Hf", "Hf", "O", "O", "O", "O", "O", "O", "O", "O", "O", "Os", "Os", "Os", "Os", "Os", "Os", "Os", "Os", "Os", "Os", "Os", "Os", "Os", "Os", "Os", "Os", "Os", "Os", "Os", "Os", "Os", "Os", "Os", "Os", "Os", "Os", "Os", "Os", "Os", "Os", "Os", "Os", "Os", "Os", "Os", "Os", "Os", "Os", "Os", "Os", "Os", "Os", "Os", "Os", "Os", "Os", "Os", "Os", "Os", "Os", "Os", "Os", "Os", "Os", "Os", "Os", "Os", "Os", "Os", "Os", "Os", "Os", "Os", "Os", "Os", "Os", "Os", "Os", "Os", "Os", "Os", "Os", "Os", "Os", "Os", "Os"], "positions_angstrom": [[-11.702, 1.59, 5.5], [-4.999, 1.59, 5.5], [-14.924, -4.924, 5.5], [-8.753, 2.442, 5.941], [-2.051, 2.442, 5.941], [-11.975, -4.071, 5.941], [-6.738, -0.733, 6.031], [-3.516, 5.781, 6.031], [-13.44, -0.733, 6.031], [-6.756, 1.502, 6.378], [-16.68, -5.011, 6.378], [-13.458, 1.502, 6.378], [-6.609, 3.618, 6.38], [-16.533, -2.896, 6.38], [-9.831, -2.896, 6.38], [-8.599, 4.388, 6.647], [-18.523, -2.125, 6.647], [-11.821, -2.125, 6.647], [-5.298, 5.097, 6.925], [-15.222, -1.416, 6.925], [-8.52, -1.416, 6.925], [-3.756, -0.54, 6.684], [-17.16, -0.54, 6.684], [-10.458, -0.54, 6.684], [-10.348, 1.513, 6.936], [-3.646, 1.513, 6.936], [-13.57, -5.0, 6.936], [-10.55, 3.661, 7.434], [-3.848, 3.661, 7.434], [-13.772, -2.853, 7.434], [-8.352, 0.548, 7.64], [-1.65, 0.548, 7.64], [-15.055, 0.548, 7.64], [-12.287, 1.445, 7.983], [-5.585, 1.445, 7.983], [-15.509, -5.068, 7.983], [-8.364, 4.091, 8.615], [-18.288, -2.422, 8.615], [-11.586, -2.422, 8.615], [-5.583, 4.788, 8.985], [-15.507, -1.725, 8.985], [-8.805, -1.725, 8.985], [-10.072, 1.727, 9.221], [-3.37, 1.727, 9.221], [-13.294, -4.787, 9.221], [-6.836, -2.6, 9.527], [-3.614, 3.913, 9.527], [-13.538, -2.6, 9.527], [-6.632, -0.571, 9.63], [-3.41, 5.942, 9.63], [-13.334, -0.571, 9.63], [-8.576, 0.314, 9.787], [-1.874, 0.314, 9.787], [-15.278, 0.314, 9.787], [-12.046, 0.984, 9.957], [-5.344, 0.984, 9.957], [-15.268, -5.53, 9.957], [-7.298, 1.876, 10.165], [-17.243, -4.65, 10.136], [-13.99, 1.862, 10.119], [-7.136, 3.896, 10.251], [-17.0, -2.64, 10.245], [-10.3, -2.639, 10.212], [-3.826, -0.436, 10.518], [-17.268, -0.455, 10.525], [-10.539, -0.443, 10.488], [-11.812, 2.989, 10.765], [-5.123, 3.026, 10.794], [-15.049, -3.52, 10.735], [-9.045, 3.871, 11.161], [-2.351, 3.819, 11.144], [-12.212, -2.731, 11.097], [-1.656, -0.243, 11.815], [-15.079, -0.143, 11.779], [-8.32, -0.313, 11.692], [-12.276, 0.654, 12.127], [-5.559, 0.682, 12.082], [-15.55, -5.766, 12.149], [-6.861, 4.093, 12.404], [-16.772, -2.468, 12.362], [-10.031, -2.456, 12.32], [-3.643, -0.234, 12.632], [-17.022, -0.203, 12.624], [-10.3, -0.213, 12.589], [-10.11, 1.849, 12.643], [-3.426, 1.8, 12.747], [-13.326, -4.726, 12.753], [-12.094, 2.648, 12.932], [-5.358, 2.68, 12.89], [-15.274, -3.827, 13.048], [-8.784, 3.282, 13.241], [-2.102, 3.353, 13.118], [-11.964, -3.198, 13.075], [-7.45, -2.354, 13.577], [-4.1, 4.137, 13.608], [-13.926, -2.332, 13.155], [-3.823, 6.327, 13.378], [-13.72, -0.312, 13.352], [-7.073, -0.244, 13.282], [-7.136, 1.887, 13.644], [-17.393, -4.607, 13.681], [-13.994, 1.89, 13.648], [-5.232, -1.153, 13.772], [-18.56, -1.15, 13.743], [-11.68, -1.225, 13.744], [-2.448, -0.353, 14.32], [-15.75, -0.575, 14.19], [-8.931, -0.086, 14.03], [-15.788, -2.133, 15.896], [-18.476, -1.166, 15.88], [-13.501, -0.5, 16.063], [-16.186, 0.475, 15.952], [-18.769, 1.599, 15.89], [-8.72, 0.151, 15.969], [-11.264, 1.228, 15.94], [-13.96, 2.172, 15.835], [-13.225, -3.273, 15.927], [-6.514, 1.896, 15.79], [-9.069, 2.865, 15.988], [-11.57, 3.904, 15.825], [-11.046, -1.507, 15.872], [-1.279, 2.484, 15.839], [-4.102, 3.635, 15.813], [-6.702, 4.638, 15.988], [-5.81, -0.94, 15.894], [-4.646, 6.307, 16.004], [-3.597, 0.818, 15.946], [-14.187, -2.027, 18.013], [-16.859, -0.979, 17.971], [-11.884, -0.292, 18.009], [-14.586, 0.769, 17.994], [-17.247, 1.757, 17.979], [-6.966, 0.385, 17.925], [-9.656, 1.407, 18.028], [-12.324, 2.46, 17.931], [-11.491, -3.035, 17.931], [-4.74, 2.102, 17.882], [-7.384, 3.116, 17.962], [-10.063, 4.162, 17.973], [-9.259, -1.355, 17.936], [-16.406, -3.72, 17.942], [-2.453, 3.813, 17.899], [-5.098, 4.794, 18.002], [-7.797, 5.885, 17.986], [-19.494, 0.051, 17.959], [-2.053, 1.122, 18.002], [-15.8, -2.235, 20.062], [-18.466, -1.207, 20.062], [-13.542, -0.521, 20.062], [-16.208, 0.507, 20.062], [-18.873, 1.536, 20.062], [-8.617, 0.164, 20.062], [-11.283, 1.193, 20.062], [-13.949, 2.221, 20.062], [-13.134, -3.264, 20.062], [-6.358, 1.878, 20.062], [-9.024, 2.907, 20.062], [-11.69, 3.935, 20.062], [-10.876, -1.55, 20.062], [-1.433, 2.564, 20.062], [-4.099, 3.592, 20.062], [-6.765, 4.621, 20.062], [-5.951, -0.864, 20.062], [-4.506, 6.335, 20.062], [-3.692, 0.85, 20.062], [-14.159, -2.007, 22.218], [-16.825, -0.978, 22.218], [-11.9, -0.293, 22.218], [-14.566, 0.736, 22.218], [-17.232, 1.764, 22.218], [-6.975, 0.393, 22.218], [-9.641, 1.421, 22.218], [-12.307, 2.45, 22.218], [-11.493, -3.035, 22.218], [-4.716, 2.107, 22.218], [-7.382, 3.135, 22.218], [-10.048, 4.164, 22.218], [-9.234, -1.321, 22.218], [-16.418, -3.721, 22.218], [-2.457, 3.821, 22.218], [-5.123, 4.85, 22.218], [-7.789, 5.878, 22.218], [-19.491, 0.05, 22.218], [-2.05, 1.079, 22.218]]}, "run_times": ["search of a film's placings with PET-MAD (184 atoms): 153 s on 16 vCPUs (AMD EPYC).", "r²SCAN+rVV10 relaxation of a slab, 5 runs (76 to 184 atoms): 77 to 2,042 s each on 16 vCPUs (AMD EPYC).", "r²SCAN+rVV10 levels of a slab (184 atoms): 460 s on 16 vCPUs (AMD EPYC)."]}